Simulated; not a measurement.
{"formula": "LiPb2GaBr6", "space_group": "R3", "property": "refractive index and optical absorption", "method": {"name": "r²SCAN with spin–orbit coupling, by independent particles, with the shift that would give HSE06's gap without the coupling, and without excitons, local fields or phonons", "program": "dft", "known_error": "In our tests it missed 15 measured gaps of compounds of Tl, Pb or Bi by 0.4 eV on average, mostly too low, and eight refractive indices were 4% too high."}, "notes": ["Each transition is smeared by 0.1 eV, which limits how well an onset is placed.", "If this is a halide perovskite, its gap with the coupling is far too narrow: in our tests by 0.5 eV with germanium, and in static cubic cells by 1.1 to 2.1 with tin and 1.5 with lead.", "The remaining notes are on the crystal's structure and ground state.", "Without spin–orbit coupling, the gap in r²SCAN+rVV10 of a halide of Tl or Pb is typically about 10% too narrow.", "With spin–orbit coupling a gap in r²SCAN+rVV10 is usually too narrow, so it needn't be nearer the real one than the gap without."], "values": {"refractive_index_at_long_wavelengths": 2.22, "electronic_permittivity": 4.94, "refractive_index_at_589_nm": 2.4, "refractive_index_at_589_nm_by_polarisation": {"across c": 2.41, "along c": 2.39}, "birefringence_at_long_wavelengths": 0.016, "birefringence_at_589_nm": 0.018, "abbe_number": null, "onset_of_direct_absorption_at_1_per_μm_eV": 2.51, "onset_above_band_gap_eV": 0.29, "onset_of_direct_absorption_at_10_per_μm_eV": 3.36, "direct_absorption_at_589_nm_per_μm": 0, "efficiency_of_an_ideal_solar_cell_0.5_μm_thick_by_direct_absorption_percent": 10.2}, "structure": {"cell": {"a": 7.378, "c": 20.359}, "sites": [["Li", "3a", 0, 0, 0], ["Pb", "3a", 0, 0, 0.192], ["Pb", "3a", 0, 0, 0.6829], ["Ga", "3a", 0, 0, 0.4927], ["Br", "9b", 0.0076, 0.7066, 0.0873], ["Br", "9b", 0.0338, 0.3481, 0.5952]], "relaxed_in": "r²SCAN+rVV10", "starting_structure": "a calculated one from the Alexandria database"}, "ground_state": {"method": "r²SCAN+rVV10", "program": "dft", "energy_above_hull_meV_per_atom": 84, "magnetic_order": "none"}, "notes_on_the_results": {"notes": ["Every transition is moved up by 0.40 eV, which without the coupling would make the least direct gap 3.31 eV, as in HSE06. The coupling narrows r²SCAN's least direct gap by 0.81 eV, to 2.11 eV, which the shift makes 2.51 eV. It narrows r²SCAN's band gap by 0.90 eV, and the same change turns the 3.12 eV in HSE06 into 2.23 eV.", "The polarisations' onsets lie close together: their spread, from where one reaches 1 per μm to where all do, is 0.05 eV.", "Up to 10 eV, the mean ε₂, smoothed by 0.1 eV, has peaks of 3.8 at 3.7 eV, 6.0 at 4.5 eV and 6.7 at 5.1 eV.", "The mean index rises by 0.2373 from 656 to 486 nm, for an Abbe number of 5.9, which doesn't count, since the crystal absorbs at or near those wavelengths.", "Sunlight (AM1.5G) offers 10.2 mA/cm² above the band gap of 2.23 eV, of which a film 500 nm thick on a mirror, with no reflection at its front, absorbs 5.8 by direct transitions. With only the radiative loss of a perfect absorber with that gap, a film's efficiency would be 10.2%.", "Without the coupling, by the same functional and shift, absorption would reach 1 per μm at 3.31 eV, which is 0.19 eV above its band gap of 3.12 eV; the index at 589 nm would be 2.29; the Abbe number would be 12.7; a film's efficiency would be 2.0%."]}, "run_times": {"this_property": ["r²SCAN single point, 2 runs (10 atoms): 9 s (3×3×3 k-mesh) and 19 s (5×5×5 k-mesh) on 4 vCPUs (Intel Xeon).", "r²SCAN single point with band energies, 3 runs (10 atoms, 3×3×3 k-mesh): from 16 s (bands at 15 k-points) to 22 s (bands at 52 k-points) on 4 vCPUs (Intel Xeon), summing to 55 s.", "HSE06 single point with band energies (10 atoms, 3×3×3 k-mesh, bands at 4 k-points): 49 s on 16 vCPUs (Intel Xeon).", "r²SCAN+SOC single point with band energies (10 atoms, 3×3×3 k-mesh, with a search for the band edges over many further k-points): 11 s on 16 vCPUs (Intel Xeon).", "r²SCAN+SOC single point with independent-particle optics (10 atoms, 4×4×4 k-mesh, 12×12×12 k-mesh for the optics, 198 bands): 7.3 min on 16 vCPUs (Intel Xeon).", "r²SCAN single point with independent-particle optics (10 atoms, 4×4×4 k-mesh, 12×12×12 k-mesh for the optics, 99 bands): 52 s on 16 vCPUs (Intel Xeon).", "r²SCAN single point with independent-particle optics (10 atoms, 4×4×4 k-mesh, 99 bands, k·p interpolation between the k-points): 71 s on 4 vCPUs (Intel Xeon).", "Together these used 2.6 vCPU-hours."]}}